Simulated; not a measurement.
{"formula": "Na2Ni2B12O21", "space_group": "C2/c", "property": "Bader charges", "method": {"name": "r²SCAN+U (U = 2.4 eV on Ni), with Bader's analysis of the density", "program": "our DFT code", "known_error": "In our tests on over 100 crystals, our DFT code's and VASP's mean charges of an element differed by 0.01 e in the median, and by about 0.3 e at most, in perchlorates, where our DFT code's match a calculation with all the electrons."}, "notes": ["Sites are numbered by element in the order of the structure's list, and are given only where an element's atoms differ by 0.05 e or more.", "A Bader charge is not an oxidation state: in a salt it's usually smaller, and in an alloy it also counts how the atoms share the space.", "Our own script averages the atoms' charges, and gives any maximum of the density on a bond between two like atoms of a non-metal or metalloid to those atoms.", "The remaining notes are on the crystal's structure and ground state.", "In our tests on oxides of divalent Mn or Ni, the gap in r²SCAN with a U was mostly too narrow, by up to 1.8 eV.", "r²SCAN+U can choose the wrong magnetic order, or give one to a crystal that really has none."], "values": {"mean_charges_e": {"Na": 0.91, "Ni": 1.4, "B": 2.43, "O": -1.61}, "charges_of_unlike_sites_e": {"O1": -1.63, "O2": -1.61, "O3": -1.51, "O4": -1.57, "O5": -1.63, "O6": -1.61, "O7": -1.58, "O8": -1.65, "O9": -1.63, "O10": -1.64, "O11": -1.64}, "mean_basin_volumes_Å3": {"Na": 9.2, "Ni": 9.2, "B": 1.4, "O": 14.0}}, "structure": {"cell": {"a": 22.803, "b": 4.487, "c": 17.073, "beta": 123.91}, "sites": [["Na", "8f", 0.141, 0.049, 0.4906], ["Ni", "8f", 0.0475, 0.0061, 0.1057], ["B", "8f", 0.0142, 0.4576, 0.8273], ["B", "8f", 0.0552, 0.4907, 0.9927], ["B", "8f", 0.0879, 0.1495, 0.7981], ["B", "8f", 0.1652, 0.2466, 0.2944], ["B", "8f", 0.1604, 0.4717, 0.1557], ["B", "8f", 0.2461, 0.3707, 0.8184], ["O", "4e", 0, 0.3645, 0.25], ["O", "8f", 0.0266, 0.3609, 0.4069], ["O", "8f", 0.0387, 0.2072, 0.9959], ["O", "8f", 0.0485, 0.2377, 0.7054], ["O", "8f", 0.0771, 0.2673, 0.8622], ["O", "8f", 0.1034, 0.3569, 0.5753], ["O", "8f", 0.1323, 0.2672, 0.1985], ["O", "8f", 0.1435, 0.05, 0.3344], ["O", "8f", 0.1938, 0.2834, 0.1202], ["O", "8f", 0.2079, 0.3159, 0.7246], ["O", "8f", 0.2217, 0.4259, 0.3558]], "relaxed_in": "r²SCAN+U (U = 2.4 eV on Ni)", "starting_structure": "a measured one from the Crystallography Open Database"}, "ground_state": {"method": "r²SCAN+U", "program": "our DFT code", "energy_above_hull_meV_per_atom": 0, "magnetic_order": "antiferromagnetic"}, "notes_on_the_results": {"notes": ["The basins leave out 4% of the cell, where the density is under 0.001 electrons per bohr³."]}, "run_times": {"this_property": ["Our DFT code, r²SCAN+U single point with Bader charges (74 atoms, 60 k-points, spin-polarised): 4.6 min on 16 vCPUs (AMD EPYC)."]}}